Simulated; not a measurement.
{"step": "CH3OH* → CH2OH* + H*", "covered_by": "C2H5*, 6 in the cell, or 5.9 a nm²", "face": "Ru(0001)", "about": "Part of a network of reactions for the thermal atomic layer deposition of Ru on itself. The slab was cut from the crystal at rev-vdW-DF2's lattice (a = 2.711, c = 4.276 Å), and is 6.4 Å thick, with its lowest 50% of atoms held. In rev-vdW-DF2's tests of this slab with Cl, CO and an adatom, a finer k-mesh than the energies' moved an energy of adsorption by up to 0.01 eV (0.5%), a wider cell (where the site was the same) by 0.01 eV (0.6%), and more held layers by 0.07 eV (3.3%), where the percentages are of those energies' mean size.", "method": "Plane-wave PAW DFT in our DFT code. rev-vdW-DF2 made the structures and vibrations, from starts that learned potentials proposed, and r²SCAN+rVV10, optB88-vdW and RPBE are single points on those structures. optB88-vdW is close kin to rev-vdW-DF2, so their agreement shows little. RPBE has no dispersion, so it binds large fragments too weakly, to the slab and to each other. A star marks what is adsorbed. Energies are electronic, with no zero-point energy unless they say so. PET-MAD ran with D3 dispersion. The slab is Ru64, with its lowest 32 atoms held, in a cell of 1.02 nm² by 25 Å, with a dipole correction. Its k-mesh is 2×2 shifted for structures and 3×3 shifted for energies, which are extrapolated from a Gaussian smearing of 0.2 eV. Each energy had a search for lower electronic states. rev-vdW-DF2's also tested for a magnet, and the other methods have spin only where it found one. In a bond or a structure the slab's atoms are marked (s) and the layer's (l), and z is from the slab's highest atom under the layer alone. Atoms count as bonded within 1.22 times the sum of their covalent radii plus 0.1 Å, and hollows of different stacking aren't told apart. Wavenumbers are with the slab held still, so by the reduced mass the stretch of a bond to one of its atoms is too low, by up to about half where that atom is much the lighter. The layer is held still too, so the stretch of a heavy atom's bond to one of its light atoms can be several times too low. The layer's copies are spectators, and whatever the equation names is added to them. Every structure has that same count, which stay whole on the slab but are arranged anew, and its energy is taken against the layer alone, as its own search arranged it, which needn't be the lowest way. What is added can squeeze the spectators into the rest of a small cell, which can cost more than on a wide face at this coverage. Only a metal atom that is added, bare or in a complex, may bond to spectators, and not if one of its ligands is their like. Any other bond to one counts as another species, and so as another step. Whether such a layer would form, or last at a process's temperature, isn't tested here. Each reactant and product is at its lowest found, in a cell of its own with the whole layer.", "the_layer_alone_in_rev-vdW-DF2": {"copies_by_their_bonds": {"C to 3 Ru; H to 1 Ru": 2, "C to 1 Ru": 2, "C to 3 Ru; H to 1 Ru (×2)": 1, "C to 2 Ru; H to 1 Ru": 1}}, "search": "The learned potential PET-MAD began 18 scans and 40 guesses with the bonds half made, tried tops in 112 further arrangements of the spectators, and refined the lowest. DFT tried 3 of its lowest paths, and a lower one may exist. Moves between sites, of the spectators too, are taken to be faster than the step.", "known_errors": ["Against 15 barriers of small molecules on Ru, Rh, Ir and NiAl, derived from measurements (three are those of functionals that match molecular beams, one of them RPBE), the mean absolute error was 0.41 eV (46% of the mean size) in rev-vdW-DF2, 0.50 (55%) in r²SCAN+rVV10, 0.35 (39%) in optB88-vdW and 0.16 (18%) in RPBE. On average rev-vdW-DF2 put the 7 from the gas 0.56 eV (77%) too low, the 5 splittings on the surface 0.29 eV (31%) too low and the 3 recombinations 0.28 eV (22%) too high. In rev-vdW-DF2, 29 differences between them of over 0.2 eV (0.87 on average) were 58% off, and 86% had the right sign. So rev-vdW-DF2 missed our pass mark (0.2 eV and 25%, with differences under 50% off and 85% right in sign). RPBE met it. Trends between faces are barely tested. No measured case had a halogen, a precursor or a large ligand, or was on Mo or a silicide.", "That check is of clean faces. Among spectators only two values were checked, water's binding among O on Ru and CO's barrier to burning among O on Rh (with 0.44 of a layer, against the measured 0.5), and the mean absolute error was 0.18 eV (20% of the mean size) in rev-vdW-DF2, 0.33 (37%) in r²SCAN+rVV10, 0.18 (21%) in optB88-vdW and 0.27 (30%) in RPBE. These are too few for a pass.", "A lower arrangement may exist. A fragment that is no step's reactant has seldom had such a start.", "Of 161 random states and tops on covered faces, a search twice as long from another seed found one lower by over 0.1 eV for 29 (18%), by 1.12 eV at most, and only a higher one for 25. It found one for 1 of the 2 that had none.", "In 14 random cases with no spin in the narrower cells, VASP's r²SCAN+rVV10 gave the saddles' heights over their two ends within 0.008 eV of this program's on average (1.0% of their mean size), and 0.04 eV at worst."], "outcome": "The top is a saddle that was converged on DFT's forces, with a negative curvature along its mode. DFT relaxations from its two sides gave the structures before and after it. Those could stop at 0.05 eV/Å, so either may be a shelf and no true minimum.", "top_above_the_reactants_eV": {"covered": {"rev-vdW-DF2": 1.17, "r²SCAN+rVV10": 1.17, "optB88-vdW": 1.25, "RPBE": 1.66, "range": "0.49 eV, 37% of their mean size (0.08 eV without RPBE)"}, "clean": {"rev-vdW-DF2": 0.66, "r²SCAN+rVV10": 0.64, "optB88-vdW": 0.77, "RPBE": 0.88}}, "top_above_the_free_molecule_eV": {"covered": {"rev-vdW-DF2": 0.85, "r²SCAN+rVV10": 0.77, "optB88-vdW": 0.86, "RPBE": 1.85, "range": "1.08 eV, 100% of their mean size (0.09 eV without RPBE)", "signs": "agree"}, "clean": {"rev-vdW-DF2": -0.1, "r²SCAN+rVV10": -0.27, "optB88-vdW": -0.01, "RPBE": 0.76}}, "top_above_the_products_eV": {"covered": {"rev-vdW-DF2": 0.96, "r²SCAN+rVV10": 1.07, "optB88-vdW": 0.93, "RPBE": 0.81, "range": "0.26 eV, 28% of their mean size (0.14 eV without RPBE)"}, "clean": {"rev-vdW-DF2": 0.91, "r²SCAN+rVV10": 0.99, "optB88-vdW": 0.87, "RPBE": 0.81}}, "reaction_energy_eV": {"covered": {"rev-vdW-DF2": 0.21, "r²SCAN+rVV10": 0.09, "optB88-vdW": 0.32, "RPBE": 0.85, "range": "0.76 eV, 207% of their mean size (0.23 eV without RPBE)", "signs": "agree"}, "clean": {"rev-vdW-DF2": -0.25, "r²SCAN+rVV10": -0.35, "optB88-vdW": -0.1, "RPBE": 0.07}}, "rise_of_the_top_from_the_clean_face_eV": {"rev-vdW-DF2": 0.95, "r²SCAN+rVV10": 1.04, "optB88-vdW": 0.87, "RPBE": 1.09, "range": "0.22 eV, 22% of their mean size (0.17 eV without RPBE)", "signs": "agree"}, "rates": {"about": "By transition-state theory, at kT/h over the highest in free energy of the top and the two sides, with no tunnelling, diffusion or count of equivalent paths. Where two fragments meet, a constant is per site, and is to be multiplied by both coverages. The adsorbate's atoms vibrate harmonically on a rigid slab, with imaginary modes and those under 50 cm⁻¹ raised to that, which understates the entropy of what is loosely bound. They leave out the layer's own vibrations and the entropy of its arrangements.", "°C": [200, 300, 400], "forward": {"rev-vdW-DF2_zero_point_change_to_the_top_eV": -0.16, "rev-vdW-DF2_prefactor_over_the_top_at_300_°C_per_s": "3.0e+11", "log10_rate_constant_per_s": {"rev-vdW-DF2": [0.7, 2.6, 4.0], "r²SCAN+rVV10": [0.8, 2.7, 4.0], "optB88-vdW": [-0.1, 1.9, 3.4], "RPBE": [-4.5, -1.7, 0.3], "range": [5.3, 4.4, 3.7], "range_without_RPBE": [0.9, 0.8, 0.6]}}, "backward": {"rev-vdW-DF2_zero_point_change_to_the_top_eV": -0.05, "rev-vdW-DF2_prefactor_over_the_top_at_300_°C_per_s": "7.0e+13", "log10_rate_constant_per_s": {"rev-vdW-DF2": [4.1, 5.9, 7.1], "r²SCAN+rVV10": [2.9, 4.9, 6.3], "optB88-vdW": [4.3, 6.1, 7.3], "RPBE": [5.7, 7.2, 8.2], "range": [2.8, 2.3, 1.9], "range_without_RPBE": [1.4, 1.2, 1.0]}}, "from_the_gas": {"about": "Of an ideal gas that is trapped at every collision, and then either leaves or takes this step, on 15 sites a nm². It assumes a free way to where the path begins, which may be a ready hole in the layer, so the real chance may be orders of magnitude lower.", "collisions_per_site_and_s_at_10_Pa": [14000.0, 13000.0, 12000.0], "log10_chance_per_collision_if_the_way_in_is_free": {"rev-vdW-DF2": [-11.8, -10.3, -9.2], "r²SCAN+rVV10": [-11.0, -9.6, -8.6], "optB88-vdW": [-11.9, -10.4, -9.3], "RPBE": [-22.5, -19.1, -16.7], "range": [11.5, 9.5, 8.1], "range_without_RPBE": [0.9, 0.8, 0.7]}}}, "in_rev-vdW-DF2": {"apart": {"CH3OH*": "it lies clear of the slab", "CH2OH*": "C to 1 Ru; O to 1 Ru", "H*": "H to 3 Ru"}, "along_the_path": {"before": {"eV_against_the_top_on_the_structures_mesh": -0.84, "parting_C1–H2_Å": 1.11, "bonded": "it lies clear of the slab"}, "top": {"eV_against_the_top_on_the_structures_mesh": 0.0, "parting_C1–H2_Å": 1.59, "bonded": "C to 1 Ru; H to 1 Ru"}, "after": {"eV_against_the_top_on_the_structures_mesh": -0.57, "parting_C1–H2_Å": 2.32, "bonded": "C to 1 Ru; H to 3 Ru; O to 1 Ru"}}, "at_the_top": {"bonds_to_the_slab_Å": {"C1–Ru(s)": [2.31], "H2–Ru(s)": [1.69]}, "own_bonds_Å": {"C1–H3": 1.1, "C1–H4": 1.09, "C1–O5": 1.4, "O5–H6": 0.98}, "bader_charge_e": -0.18, "bader_charges_e": {"C1": 0.36, "H2": -0.07, "H3": 0.04, "H4": 0.03, "O5": -1.07, "H6": 0.53}, "work_function_eV": {"the_layer_alone": 3.65, "with_it": 3.91}, "wavenumbers_cm-1": "815i 96 119 150 187 338 426 462 688 981 1089 1121 1293 1404 1740 2972 3060 3522", "to_the_nearest_spectators_Å": ["H3–H(l) 1.86", "H6–H(l) 2.01", "H4–H(l) 2.04"], "structure_Å": "C1 0.00 0.00 2.31; H2 0.70 0.90 1.20; H3 -0.38 -1.03 2.27; H4 0.95 0.02 2.85; O5 -0.87 0.89 2.95; H6 -1.71 0.90 2.46; Ru(s) 0.00 -0.06 0.00; H(l) -0.69 -2.56 3.28; H(l) -3.66 1.40 2.42; H(l) 2.40 -1.39 3.15"}}, "notes": ["CH3OH* is bound differently on the clean face (O to 1 Ru), so the two faces' values are of unlike states.", "In RPBE the reactant lies above the free molecule at this structure, so barriers and rates from that state mean little there."], "run_times": ["a search for a fragment's layers with the learned potential PET-MAD (141 atoms): 2,943 s on 16 vCPUs (AMD EPYC).", "anneals by molecular dynamics, and relaxations with a learned potential, and not DFT (106 atoms): 96 s on one shared H100.", "relaxations with a learned potential, and not DFT (106 atoms): 2 s on one shared H100.", "rev-vdW-DF2 relaxation of a slab in our DFT code, 4 runs (106 atoms): 75 to 113 s each on 16 vCPUs (AMD EPYC).", "rev-vdW-DF2 single point on a slab in our DFT code, with a search for lower electronic states, 3 runs (106 to 112 atoms): 28 to 922 s each on 16 vCPUs (AMD EPYC, Intel Xeon).", "a search for a fragment's poses with the learned potential PET-MAD (70 atoms): 134 s on 16 vCPUs (AMD EPYC).", "a search for a step's saddles with the learned potential PET-MAD, 2 runs (70 to 112 atoms): 579 to 1,878 s each on 16 vCPUs (AMD EPYC).", "a search for a fragment's poses among spectators with the learned potential PET-MAD (112 atoms): 671 s on 16 vCPUs (Intel Xeon).", "rev-vdW-DF2 search for a saddle and its ends in our DFT code, with the learned potential PET-MAD choosing the steps (112 atoms): 2,378 s on 16 vCPUs (Intel Xeon).", "r²SCAN+rVV10 single point on a slab in our DFT code, with a search for lower electronic states, 2 runs (106 to 112 atoms): 183 to 282 s each on 16 vCPUs (AMD EPYC, Intel Xeon).", "optB88-vdW single point on a slab in our DFT code, with a search for lower electronic states, 2 runs (106 to 112 atoms): 52 s each on 16 vCPUs (AMD EPYC).", "RPBE single point on a slab in our DFT code, with a search for lower electronic states, 2 runs (106 to 112 atoms): 40 to 69 s each on 16 vCPUs (AMD EPYC).", "rev-vdW-DF2 force constants of an adsorbate by finite differences in our DFT code (112 atoms): 3,185 s on 16 vCPUs (Intel Xeon)."]}